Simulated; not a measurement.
{"formula": "LaCuTeS", "space_group": "P2_1/c", "property": "point defect", "of": {"defect": "Cu vacancy"}, "method": {"name": "HSE06 supercell at one k-point, with the atoms held where r²SCAN left them after a search in PBEsol, and corrected for its size", "program": "VASP 6.6.1, with our DFT code for the band gap and the permittivities, and pydefect 0.10.1 for the correction", "known_error": "This sort of defect wasn't checked systematically, but donors' levels deeper than 0.1 eV were 0.3 eV from measured ones on average, and anion vacancies' 0.5 eV."}, "notes": ["Charges from +1 to −1 were calculated, in a supercell of 48 atoms whose images lie 10.2 Å apart. There, at one mean-value k-point, away from Γ, VASP relaxed five defect structures with PBEsol, and then, with r²SCAN, the best at each charge that the defect held. A relaxation stops, often at its first step in the second functional, once it is predicted to gain under 4 meV more in the first or 8 meV in the second, and that gain is counted. One that runs out of steps may have up to 50 meV left. The size correction (after Kumagai and Oba) uses a static permittivity of 20 to 26 by axis.", "A shallow level's depth isn't the hybrid's own, since the model takes its mass and permittivity from the study in r²SCAN.", "The remaining notes are on the crystal's structure and ground state.", "r²SCAN puts Cu's and Ag's filled d levels too high, so such a compound's gap is typically 0.6 to 1.1 eV too narrow, and can close.", "With spin–orbit coupling a gap in r²SCAN is usually too narrow, so it needn't be nearer the real one than the gap without."], "caution": "Some of these results are doubtful; see the notes after them.", "structure": {"cell": {"a": 6.514, "b": 7.792, "c": 7.512, "beta": 94.69}, "sites": [["La", "4e", 0.1428, 0.0292, 0.2765], ["Cu", "4e", 0.4289, 0.6541, 0.4564], ["Te", "4e", 0.3805, 0.1088, 0.7228], ["S", "4e", 0.0948, 0.7277, 0.4999]], "relaxed_in": "r²SCAN", "starting_structure": "a measured one from the Crystallography Open Database"}, "values": {"host_band_gap_eV": 1.07, "stable_charges": [0, -1], "transition_levels": [{"charges": "0/-1", "above_valence_band_eV": 0.01, "below_conduction_band_eV": 1.05, "kind": "shallow acceptor"}]}, "ground_state": {"method": "r²SCAN", "program": "our DFT code", "energy_above_hull_meV_per_atom": 0, "magnetic_order": "none"}, "notes_on_the_results": {"notes": ["VASP then ran HSE06 on two of the defect's structures and on the perfect cell, with the atoms held. Those are the states that were stable in r²SCAN or might become so, and the hybrid hasn't tested any other charge. The valence-band top is the perfect cell's highest level, moved by r²SCAN's step from its k-point to the true top, and the gap of 1.1 eV is HSE06's by our DFT code. These values leave out spin–orbit coupling, which narrows the ground state's gap by 0.14 eV.", "As the Fermi level rises through the gap, the defect's charge goes from 0 to −1. (0/−1) is shallow: no deeper state of its hole was found, and a hydrogen-like model with a calculated band mass of 0.53 free-electron masses binds it by roughly 0.015 eV. No positive state was found to be stable in the gap.", "Counting from the valence-band top, the study from r²SCAN's energies, in the same gap, has (0/−1) shallow, about 0.015 eV from the valence-band top by a hydrogen-like model.", "At a charge of −1, its nearest S (at first 2.30 Å away) moves about 0.1 Å outwards, its nearest Cu (at first 2.64 Å away) moves about 0.05 Å outwards, and its 3 nearest Te (at first 2.64 to 2.70 Å away) move by under 0.05 Å on average.", "In HSE06 some of the charge is in a band at a charge of 0, so that state is left out.", "Much of the conduction-band bottom lies on La, whose 4f levels r²SCAN misplaces, so the defect's levels are less sure than usual.", "These further numbers aren't settled. A state at a charge of 0 isn't counted, since some of the charge is in a band. If it is counted, then by HSE06's own states, at 0 and −1, (0/−1) lies 0.05 eV inside the valence band. The energy of so spread a hole depends on the cell. At its one k-point, the perfect crystal's highest filled level lies 0.26 eV below the valence-band top, and the hole gains up to 0.11 eV by exchange with itself."]}, "run_times": {"this_property": ["Our DFT code, r²SCAN single point (16 atoms, 24 k-points): 17 s on 4 vCPUs (AMD EPYC).", "Our DFT code, HSE06 single point, 2 runs (16 atoms, 48 k-points): 2.9 min each on 32 vCPUs (AMD EPYC).", "Our DFT code, r²SCAN single point with band energies (16 atoms, 54 k-points, bands at 4 k-points): 23 s on 4 vCPUs (AMD EPYC).", "Our DFT code, r²SCAN DFPT Γ-point phonons, permittivity and Born charges with their ground state (16 atoms, 112 k-points, further k-points of its own for the field's response): 10 min on 16 vCPUs (AMD EPYC).", "pydefect, finite-size charge corrections, 5 runs: 2 to 4 s each on 4 vCPUs, summing to 14 s.", "Its runs, timed or not, include those on the perfect crystal, and the semilocal search for the defect's structures."]}}